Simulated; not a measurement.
{"material": "amorphous Al₀.₇Ca₀.₃O₁.₃₅ on 3C-SiC", "family": "amorphous insulators on silicon, germanium and other cubic channels", "design": {"channel": "3C-SiC", "host": "Al", "guest": "Ca", "share": 0.3, "nitrogen": 0}, "what": "one cell of amorphous Al₀.₇Ca₀.₃O₁.₃₅", "formula": "Al36Ca15O69", "method": "Quenched from the melt with the learned potential PET-MAD, which also gave the vibrations, and relaxed with its cell in r²SCAN (our DFT code). The gap with vibrations is from one snapshot, so its difference from the gap at rest is noisy. A gap is at Γ. It passes over one filled level for every 20 anions, and up to as many empty ones that are spread over fewer than ten atoms. Our DFT code is version 0.2.0, and VASP is version 6.6.1, in our patched build r10. PET-MAD gives forces in two ways, as the gradient of its energy and by a quicker direct prediction, which needn't agree with it. This cell was quenched with the gradient, and the glasses in the method's own check against measurements with the direct forces. The optical permittivity is from r²SCAN in VASP.", "check_against_measurements": {"summary": "This method failed its check, against internal photoemission from one group on 12 channels and photoemission from seven groups on silicon. Between channels, a change in the insulator's conduction edge over the channel's valence edge was 0.68 eV off (root mean square), where 0.5 was allowed and predicting no change gives 0.70. A change of insulator was 0.69 eV off for electrons, against 0.64, and 0.87 for holes, against 0.92. Without silica, both were about twice as far off as predicting no change. Against internal photoemission, the conduction edges of insulators other than silica lay 0.5 eV too low on silicon, on average, and 0.5 eV too high on germanium. Barriers for holes were 0.7 eV too high on average, and Al₂O₃'s and HfO₂'s on silicon 0.9 to 2.3 eV too high. Nine of the alloy channels weren't compared, SiGe among them. The channel's gap, which the barrier for electrons subtracts, is unchecked, as are the density, the permittivity and the bonds.", "properties": {}}, "caveats": ["By our own rule, a cell is partly crystallised if its cations' strongest Bragg peak is over half a perfect crystal's. Glassy ones have 0.15 to 0.4 of it, and some lie between.", "The hybrid's gaps of these glasses can miss those of real films by about 2 eV either way. Silica's is 9.9 eV against a measured 8.9 (Afanas'ev and Stesmans, 2000)."], "quench_ps": 13.8, "partly_crystallised": false, "density_g_cm3": 2.926, "optical_permittivity_zz": 2.759, "gap_ev": {"r2scan": 4.293, "hse06": 5.331, "dielectric_dependent_pbe0": 7.147, "dielectric_dependent_pbe0_with_vibrations": 6.811}, "cations": {"Al": {"anions_around": 4.25, "median_bond_angstrom": 1.775}, "Ca": {"anions_around": 5.8, "median_bond_angstrom": 2.367}}, "largest_force_left_ev_angstrom": 0.034, "structure_from_learned_potential": {"lattice_angstrom": [[11.509, 0.0, 0.0], [0.0, 11.509, 0.0], [0.0, 0.0, 11.509]], "sites_fractional": [["O", 0.0897, 0.8473, 0.5855], ["O", 0.2353, 0.8215, 0.8187], ["O", 0.276, 0.0629, 0.9009], ["O", 0.4472, 0.8991, 0.8069], ["O", 0.6275, 0.5946, 0.1704], ["O", 0.9918, 0.4235, 0.4448], ["O", 0.4745, 0.0883, 0.3393], ["Al", 0.3714, 0.7327, 0.3843], ["Ca", 0.6785, 0.5752, 0.9838], ["Ca", 0.603, 0.2248, 0.3571], ["O", 0.5822, 0.7148, 0.8924], ["O", 0.8256, 0.8811, 0.5528], ["O", 0.5606, 0.5218, 0.551], ["O", 0.7592, 0.1266, 0.7079], ["Al", 0.1552, 0.5985, 0.3654], ["O", 0.6467, 0.2131, 0.1587], ["Al", 0.5092, 0.3758, 0.5727], ["Al", 0.2235, 0.9025, 0.3328], ["Ca", 0.2119, 0.7089, 0.6445], ["Ca", 0.9605, 0.7639, 0.4633], ["O", 0.3836, 0.7341, 0.9908], ["Al", 0.694, 0.3216, 0.9332], ["Ca", 0.0998, 0.4814, 0.8663], ["Al", 0.8458, 0.5462, 0.6716], ["Al", 0.8026, 0.9196, 0.9695], ["Ca", 0.125, 0.3333, 0.2099], ["Al", 0.7464, 0.293, 0.648], ["O", 0.7383, 0.3405, 0.7927], ["O", 0.9357, 0.4272, 0.2056], ["Al", 0.0056, 0.2161, 0.6626], ["Al", 0.5195, 0.9487, 0.3741], ["Al", 0.8399, 0.1458, 0.8392], ["Ca", 0.5959, 0.0239, 0.752], ["O", 0.8248, 0.649, 0.5591], ["Ca", 0.941, 0.7238, 0.1459], ["Ca", 0.845, 0.1567, 0.1955], ["Al", 0.7419, 0.9174, 0.2133], ["O", 0.8184, 0.7633, 0.9868], ["O", 0.4639, 0.6698, 0.2864], ["O", 0.3847, 0.5104, 0.1032], ["Al", 0.1075, 0.0773, 0.2999], ["O", 0.7729, 0.5255, 0.3556], ["Al", 0.6912, 0.8133, 0.5326], ["O", 0.9414, 0.5677, 0.9878], ["O", 0.747, 0.1766, 0.961], ["Al", 0.5013, 0.6536, 0.6043], ["O", 0.5321, 0.1294, 0.9107], ["O", 0.3806, 0.6964, 0.5274], ["O", 0.9831, 0.4986, 0.7039], ["Al", 0.391, 0.1349, 0.9697], ["Al", 0.4166, 0.3959, 0.9943], ["O", 0.7827, 0.771, 0.2515], ["Al", 0.6409, 0.7118, 0.2818], ["Al", 0.0268, 0.9571, 0.1301], ["O", 0.241, 0.4777, 0.3202], ["O", 0.2727, 0.0234, 0.6601], ["O", 0.3366, 0.271, 0.0011], ["O", 0.7968, 0.2736, 0.3489], ["Al", 0.9008, 0.6773, 0.8933], ["O", 0.2091, 0.5105, 0.6996], ["O", 0.0133, 0.7478, 0.8259], ["Al", 0.6863, 0.7528, 0.7916], ["Al", 0.3106, 0.6042, 0.0056], ["O", 0.0131, 0.6266, 0.307], ["O", 0.3336, 0.4893, 0.9004], ["O", 0.9701, 0.2253, 0.8105], ["O", 0.2478, 0.0223, 0.2322], ["Al", 0.7127, 0.5576, 0.4923], ["Al", 0.0887, 0.4654, 0.5941], ["O", 0.4438, 0.0708, 0.1023], ["O", 0.3998, 0.3272, 0.4748], ["O", 0.4181, 0.6366, 0.739], ["O", 0.3034, 0.252, 0.2589], ["O", 0.8744, 0.9424, 0.1211], ["Ca", 0.935, 0.9107, 0.7195], ["O", 0.1204, 0.5953, 0.5123], ["O", 0.1185, 0.3094, 0.616], ["Al", 0.369, 0.1152, 0.2329], ["O", 0.7642, 0.4439, 0.594], ["Al", 0.3576, 0.3729, 0.3365], ["O", 0.7896, 0.6315, 0.7949], ["O", 0.0629, 0.9188, 0.2782], ["Ca", 0.0992, 0.1658, 0.9512], ["O", 0.6153, 0.7484, 0.655], ["O", 0.1778, 0.0197, 0.4339], ["O", 0.884, 0.2433, 0.5691], ["Ca", 0.4914, 0.8744, 0.0802], ["O", 0.0271, 0.1983, 0.3479], ["Al", 0.9218, 0.5065, 0.3363], ["O", 0.6418, 0.7002, 0.4372], ["O", 0.0569, 0.352, 0.0176], ["Al", 0.1325, 0.7738, 0.9215], ["O", 0.0533, 0.108, 0.1411], ["Al", 0.932, 0.4309, 0.0536], ["O", 0.6168, 0.2665, 0.5635], ["O", 0.5876, 0.8655, 0.2562], ["O", 0.755, 0.0309, 0.3126], ["O", 0.1678, 0.6355, 0.9805], ["O", 0.6032, 0.9394, 0.502], ["O", 0.5007, 0.4117, 0.284], ["O", 0.7855, 0.4023, 0.0279], ["Al", 0.1459, 0.9871, 0.5788], ["Al", 0.4874, 0.5432, 0.2106], ["Al", 0.3495, 0.4946, 0.7495], ["Al", 0.4394, 0.7513, 0.8481], ["O", 0.5656, 0.4004, 0.9715], ["Al", 0.6182, 0.1166, 0.0438], ["O", 0.9051, 0.0161, 0.8976], ["O", 0.0833, 0.8532, 0.0398], ["Ca", 0.7103, 0.402, 0.2128], ["O", 0.0335, 0.0697, 0.6377], ["O", 0.2228, 0.7384, 0.3404], ["Ca", 0.2949, 0.2262, 0.6069], ["Ca", 0.7827, 0.0617, 0.504], ["Al", 0.3037, 0.9567, 0.7945], ["O", 0.6719, 0.9662, 0.059], ["O", 0.7368, 0.8922, 0.8175], ["Al", 0.9265, 0.2857, 0.4268], ["O", 0.3792, 0.883, 0.3714], ["O", 0.4208, 0.3735, 0.6975]]}, "structure_after_r2scan": {"lattice_angstrom": [[11.421, 0.138, -0.012], [0.138, 11.476, -0.268], [-0.012, -0.268, 11.597]], "sites_fractional": [["O", 0.0928, 0.8462, 0.5832], ["O", 0.2296, 0.8275, 0.8164], ["O", 0.2703, 0.0649, 0.9059], ["O", 0.445, 0.8982, 0.8066], ["O", 0.6258, 0.5973, 0.1683], ["O", 0.9899, 0.4248, 0.4463], ["O", 0.4729, 0.0865, 0.3455], ["Al", 0.3712, 0.7332, 0.3938], ["Ca", 0.6804, 0.5778, 0.9832], ["Ca", 0.6138, 0.213, 0.3508], ["O", 0.5836, 0.7243, 0.8987], ["O", 0.8258, 0.8789, 0.5577], ["O", 0.5605, 0.5226, 0.546], ["O", 0.7581, 0.1227, 0.7064], ["Al", 0.1562, 0.5977, 0.3657], ["O", 0.6529, 0.2121, 0.1571], ["Al", 0.5113, 0.3759, 0.5653], ["Al", 0.2237, 0.9013, 0.3395], ["Ca", 0.2094, 0.7051, 0.648], ["Ca", 0.9603, 0.7573, 0.4673], ["O", 0.3788, 0.7376, 0.9874], ["Al", 0.6935, 0.3256, 0.9273], ["Ca", 0.102, 0.4697, 0.8608], ["Al", 0.8449, 0.5477, 0.6701], ["Al", 0.8083, 0.9223, 0.9727], ["Ca", 0.1287, 0.3249, 0.1975], ["Al", 0.7446, 0.2984, 0.6446], ["O", 0.7304, 0.349, 0.788], ["O", 0.9401, 0.4221, 0.2005], ["Al", 0.0041, 0.2162, 0.6617], ["Al", 0.5176, 0.9478, 0.3821], ["Al", 0.8398, 0.1425, 0.8351], ["Ca", 0.5945, 0.0214, 0.7518], ["O", 0.8217, 0.6504, 0.563], ["Ca", 0.946, 0.725, 0.1485], ["Ca", 0.8515, 0.1571, 0.2031], ["Al", 0.7406, 0.9218, 0.2163], ["O", 0.8238, 0.7668, 0.9892], ["O", 0.4645, 0.672, 0.2928], ["O", 0.3815, 0.5195, 0.0998], ["Al", 0.1117, 0.0785, 0.3056], ["O", 0.7741, 0.5287, 0.3521], ["Al", 0.691, 0.8113, 0.5389], ["O", 0.9424, 0.5652, 0.9863], ["O", 0.741, 0.1788, 0.9503], ["Al", 0.5003, 0.6537, 0.6088], ["O", 0.5258, 0.1246, 0.9139], ["O", 0.3784, 0.6978, 0.5345], ["O", 0.9837, 0.4992, 0.7017], ["Al", 0.3859, 0.135, 0.9774], ["Al", 0.4152, 0.3972, 0.9953], ["O", 0.784, 0.775, 0.2505], ["Al", 0.6429, 0.7141, 0.2828], ["Al", 0.0309, 0.9579, 0.1343], ["O", 0.2412, 0.4766, 0.314], ["O", 0.2715, 0.0261, 0.6638], ["O", 0.3357, 0.2754, 0.0108], ["O", 0.7977, 0.2849, 0.3462], ["Al", 0.9037, 0.6747, 0.8938], ["O", 0.2116, 0.5064, 0.695], ["O", 0.0104, 0.7471, 0.8235], ["Al", 0.6866, 0.7558, 0.7964], ["Al", 0.3095, 0.6069, 0.9991], ["O", 0.0128, 0.6233, 0.3077], ["O", 0.3352, 0.4845, 0.8963], ["O", 0.9649, 0.2273, 0.8079], ["O", 0.2515, 0.0145, 0.24], ["Al", 0.7128, 0.5582, 0.4894], ["Al", 0.0891, 0.4638, 0.5899], ["O", 0.4402, 0.0692, 0.1048], ["O", 0.401, 0.3321, 0.467], ["O", 0.4206, 0.633, 0.7421], ["O", 0.3009, 0.2465, 0.2621], ["O", 0.8765, 0.9487, 0.1265], ["Ca", 0.9371, 0.9072, 0.7204], ["O", 0.1205, 0.593, 0.5115], ["O", 0.1168, 0.3053, 0.6129], ["Al", 0.3692, 0.1091, 0.2377], ["O", 0.7645, 0.4452, 0.5897], ["Al", 0.3594, 0.3732, 0.3302], ["O", 0.7885, 0.6316, 0.7969], ["O", 0.0641, 0.9215, 0.2804], ["Ca", 0.0876, 0.1539, 0.948], ["O", 0.6138, 0.7499, 0.6599], ["O", 0.1779, 0.0246, 0.4408], ["O", 0.8817, 0.243, 0.5687], ["Ca", 0.4965, 0.8744, 0.077], ["O", 0.0235, 0.197, 0.3513], ["Al", 0.9235, 0.5022, 0.3328], ["O", 0.6432, 0.7024, 0.4369], ["O", 0.0591, 0.3466, 0.0105], ["Al", 0.1317, 0.7749, 0.917], ["O", 0.0595, 0.1085, 0.1447], ["Al", 0.9337, 0.4291, 0.0496], ["O", 0.6209, 0.2648, 0.555], ["O", 0.5859, 0.8677, 0.2576], ["O", 0.7493, 0.0392, 0.3178], ["O", 0.1663, 0.6348, 0.9663], ["O", 0.6026, 0.9394, 0.5091], ["O", 0.4983, 0.4137, 0.2739], ["O", 0.7861, 0.4038, 0.0244], ["Al", 0.1455, 0.9866, 0.5815], ["Al", 0.485, 0.547, 0.2086], ["Al", 0.3523, 0.4906, 0.7471], ["Al", 0.4393, 0.7532, 0.8493], ["O", 0.5648, 0.4017, 0.9747], ["Al", 0.6211, 0.1187, 0.039], ["O", 0.9105, 0.0194, 0.9018], ["O", 0.084, 0.8511, 0.0407], ["Ca", 0.7067, 0.402, 0.2081], ["O", 0.027, 0.0667, 0.6397], ["O", 0.2217, 0.7381, 0.3466], ["Ca", 0.2964, 0.2208, 0.5857], ["Ca", 0.784, 0.058, 0.512], ["Al", 0.3011, 0.9593, 0.7952], ["O", 0.6746, 0.9691, 0.06], ["O", 0.7401, 0.8944, 0.8222], ["Al", 0.9233, 0.2883, 0.4304], ["O", 0.3778, 0.8833, 0.3861], ["O", 0.4257, 0.3692, 0.6899]]}, "run_times": ["r²SCAN and HSE06 on the channel's crystal in our DFT code (8 atoms): 9 s on 16 vCPUs (AMD EPYC).", "melt and quench of the insulator on the channel with PET-MAD, 10 runs (244 atoms): 1,217 to 2,114 s each on 16 vCPUs (AMD EPYC).", "r²SCAN relaxation of the stack in our DFT code, 10 runs (244 atoms): 68 to 233 s each on 16 vCPUs (AMD EPYC, Intel Xeon).", "melt, quench and vibrations of the glass with PET-MAD, on its energy's gradient, 6 runs (120 atoms): 6,533 to 6,883 s each on 4 vCPUs (AMD EPYC).", "r²SCAN relaxation of the glass in our DFT code, 6 runs (120 atoms): 130 to 275 s each on 16 vCPUs (AMD EPYC, Intel Xeon).", "levels of the glass in our DFT code, once with HSE06 and twice with dielectric-dependent PBE0, 6 runs (120 atoms): 269 to 427 s each on 16 vCPUs (AMD EPYC, Intel Xeon)."]}